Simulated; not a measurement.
{"property": "core-level binding energies and their shifts (XPS)", "surface": "bare NiSi(010), in the setting Pnma, whose b is the shortest axis", "species": "BMe3 (trimethylborane), adsorbed whole. Its B is bonded to 1 Ni and 1 Si of the surface; 1 of its C is bonded to 1 Ni of the surface; 1 of its H is bonded to 1 Ni of the surface; 1 of its C is bonded to 1 Si of the surface.", "structure_from": "r²SCAN+rVV10 in our DFT code relaxed it, after a search with a learned potential. It's the lowest structure found in which the adsorbate stays whole, and its reactions, which may lead lower, weren't searched for. In that functional it lies at -0.66 eV from the clean slab and the free adsorbate.", "series": ["Core levels after adsorption of compounds of B on bare NiSi(010), in the setting Pnma, whose b is the shortest axis, changing the ligands", "Core levels after adsorption of the compounds MMe3 on bare NiSi(010), in the setting Pnma, whose b is the shortest axis, changing the central atom M", "Core levels after adsorption of BMe3 on bare silicides and aluminides, changing the compound"], "slab": "The slab was cut from the bulk crystal, with 5 atomic layers. The lowest 2 are held at the bulk's places. Here its cell has 40 Ni, 40 Si, B, 3 C and 9 H in all, on 1.13 nm², which makes 0.89 of the added species per nm². This five-layer slab takes a (1×2) distortion of up to 0.5 Å, which is calculated and not a measured one, and an adsorbate can change it. The clean face is metastable, as a rearranged form of a slab of 80 atoms lies about 0.1 eV lower in r²SCAN+rVV10.", "definition": "A binding energy is the energy that takes one electron out of that atom's core shell, with the other electrons relaxed and the nuclei held, as in the main line of an X-ray photoelectron spectrum (XPS). It counts from the Fermi level. For a shift from a gas, the clean face's work function is added. A shift is this line less the other, so that a positive one is a higher binding energy. Its initial-state part is the change in the depth of the shell's Kohn–Sham level without a hole, and its final-state part is the rest, which is negative where the hole is better screened. Satellites, multiplets and vibrations are left out.", "method": "Plane-wave PAW DFT in VASP 6.6.1, in r²SCAN, RPBE and PBEsol, all on that one structure, with a cutoff of 450 eV, real-space projectors, Gaussian smearing of 0.15 eV, a shifted 3×3 mesh, and the Coulomb kernel cut off across the vacuum. The PAW files are Ni, Si_GW, B, C and H. Each energy is the difference of two self-consistent total energies, with and without the hole (ΔSCF). The hole is spherical and has no spin, and the rest of the core is frozen. The runs have no spin. The electron goes to the Fermi level. Our own classical correction, for a charge and its mirror image with the calculated dipole, takes out the repulsion of the hole's periodic images. Charges are Bader's, from critic2, and count the hole's own. They're only a rough guide to a shift, since a hole makes its atom's basin swell, and the border between two atoms of one element moves easily. So a species' gain of Bader electrons overstates what the hole draws from the slab, most of all where its atom is bonded to the surface. A bond here is a distance within about 0.4 Å of the sum of two covalent radii.", "scale": "The calculation gives only differences, so each functional is made to match one measured line of each element, which no shift depends on: B 1s at 199.98 eV in BCl3 gas (as given by Beach, 1985); C 1s at 290.84 eV in CH4 gas (as given by Wang and Chong, 2025); Ni 2p3/2 at 852.8 eV from the Fermi level in NiAl (as given by Hsu et al., 1988); Si 2p3/2 at 107.1 eV in SiH4 gas (our estimate from the 107.3 eV that Ozaki et al., 2016 give for Si 2p, which we take for the doublet's centre).", "known_errors": "Our lab check was on faces of metals, clean and with atoms or small molecules. r²SCAN missed 19 measured shifts of the substrate's own top atoms by 0.07 eV on average, or 20% of their mean size (RPBE by 0.06 eV and PBEsol by 0.06 eV), and by 0.1 at most, and had the right sign in 15 of the 15 of 0.2 eV or more. It missed 34 binding energies by 0.20 eV on average, or 0.05% (RPBE by 0.26 eV and PBEsol by 0.27 eV), and by 0.7 at most. In a change of those from one species or surface to another it missed by 0.29 eV, or 23% of the changes' mean size. That met our own marks. It had no case like this one, with such a species on this sort of substrate, so these values' errors may be larger. The scale of Ni is set in a metallic crystal, and carries over to other materials less well. On such scales r²SCAN's binding energies of gases were off from measurements by -0.1 to +0.1 eV for Sn, -1.2 to -0.3 eV for Ti, -1.1 to -0.3 eV for Cr, +0.3 to +0.4 eV for Fe and +0.2 to +0.9 eV for Co (at most 0.3%), and no other element was tested. A distance between such a line and another element's has that error too, and shifts between like compounds should be surer. On the molecules by which we chose the PAW files, r²SCAN's shifts differed on average from those of all-electron PySCF, whose whole core relaxes, by 0.10 eV for B (3%; 5 molecules; 0.12 eV in the final-state part alone), 0.05 eV for C (1%; 10 molecules; 0.03 eV in the final-state part alone), 0.08 eV for Ni (8%; 3 molecules; 0.23 eV in the final-state part alone) and 0.18 eV for Si (7%; 6 molecules; 0.11 eV in the final-state part alone). In tests on Al, Cu or Ru, a line moved by 0.02 eV on average and 0.07 at most with the holes twice as far apart, at the same coverage (6 holes, in PBEsol); by 0.01 eV on average and 0.02 at most with a finer k-mesh (6 holes, in PBEsol); by 0.04 eV on average and 0.14 at most with a cutoff of 600 eV and exact projectors (6 holes, in r²SCAN). At the top of a tall species the holes' distance moved one by 0.11 eV. No thicker slab of a metal was tested. No shift of a surface species from a free molecule was checked against measurements, and such a one also has the error of the face's vacuum level. The lines are for this coverage, and include the field of the species in the other cells. In three PBEsol tests outside metals, a quarter of the coverage moved a line by 0.14 to 0.37 eV, or 14 to 27% of the species' change to the vacuum level. A line also depends on its structure: bonds 0.02 Å shorter moved one molecule's Hf 4f by 0.22 eV.", "substrate": {"about": "Its own lines are of a hole in a supercell of 96 atoms of the bulk crystal, at the slab's calculated lattice. The scales' crystals have lattices of their own, so even a pure metal's line can differ a little from the one that sets its scale.", "binding_energy_eV": {"Ni 2p3/2": {"r²SCAN": 853.74, "RPBE": 853.68, "PBEsol": 853.66}, "Si 2p3/2": {"r²SCAN": 99.57, "RPBE": 99.68, "PBEsol": 99.77}}, "clean_face's_work_function_eV": {"r²SCAN": 4.72, "RPBE": 4.54, "PBEsol": 4.73}, "work_function_with_the_species_in_r²SCAN_eV": 4.16}, "lines": [{"line": "B 1s", "atom": "B1", "which_is": "B in BMe3, bonded to 3 C, and to Si and Ni of the surface", "atoms_like_it_with_itself": 1, "bond_lengths_ang": {"C": [1.6, 1.62, 1.75], "surface Si": [2.17], "surface Ni": [2.25]}, "height_over_the_clean_face's_outermost_heavy_atom_ang": 1.9, "binding_energy_eV": {"r²SCAN": 189.22, "RPBE": 189.53, "PBEsol": 189.51}, "shifts": [{"from": "free BMe3's B bonded to 3 C", "eV": {"r²SCAN": -1.98, "RPBE": -2.1, "PBEsol": -1.92}, "initial-state_part_in_r²SCAN_eV": 1.77, "final-state_part_in_r²SCAN_eV": -3.75}], "in_r²SCAN": {"bader_charge_without_and_with_the_hole_e": [1.51, -0.28], "species'_gain_of_bader_electrons_with_the_hole": 1.0, "correction_for_the_hole's_images_already_included_eV": -0.01}}, {"line": "C 1s", "atom": "C2", "which_is": "C in BMe3, bonded to 3 H and B, and to Si of the surface", "atoms_like_it_with_itself": 1, "bond_lengths_ang": {"H": [1.09, 1.1, 1.1], "B": [1.75], "surface Si": [2.16]}, "height_over_the_clean_face's_outermost_heavy_atom_ang": 2.0, "binding_energy_eV": {"r²SCAN": 284.39, "RPBE": 284.4, "PBEsol": 284.43}, "shifts": [{"from": "free BMe3's C bonded to 3 H and B", "eV": {"r²SCAN": -0.78, "RPBE": -0.95, "PBEsol": -0.79}, "initial-state_part_in_r²SCAN_eV": 2.2, "final-state_part_in_r²SCAN_eV": -2.98}], "in_r²SCAN": {"bader_charge_without_and_with_the_hole_e": [-0.9, -1.45], "species'_gain_of_bader_electrons_with_the_hole": 0.49, "correction_for_the_hole's_images_already_included_eV": -0.02}}, {"line": "C 1s", "atom": "C3", "which_is": "C in BMe3, bonded to 3 H and B, and to Ni of the surface", "atoms_like_it_with_itself": 1, "bond_lengths_ang": {"H": [1.09, 1.09, 1.14], "B": [1.62], "surface Ni": [2.22]}, "height_over_the_clean_face's_outermost_heavy_atom_ang": 2.3, "binding_energy_eV": {"r²SCAN": 284.07, "RPBE": 284.09, "PBEsol": 284.1}, "shifts": [{"from": "free BMe3's C bonded to 3 H and B", "eV": {"r²SCAN": -1.1, "RPBE": -1.25, "PBEsol": -1.11}, "initial-state_part_in_r²SCAN_eV": 1.68, "final-state_part_in_r²SCAN_eV": -2.78}], "in_r²SCAN": {"bader_charge_without_and_with_the_hole_e": [-0.66, -1.36], "species'_gain_of_bader_electrons_with_the_hole": 0.56, "correction_for_the_hole's_images_already_included_eV": -0.03}}, {"line": "C 1s", "atom": "C4", "which_is": "C in BMe3, bonded to 3 H and B", "atoms_like_it_with_itself": 1, "bond_lengths_ang": {"H": [1.09, 1.09, 1.1], "B": [1.6]}, "height_over_the_clean_face's_outermost_heavy_atom_ang": 2.8, "binding_energy_eV": {"r²SCAN": 283.69, "RPBE": 283.72, "PBEsol": 283.7}, "shifts": [{"from": "free BMe3's C bonded to 3 H and B", "eV": {"r²SCAN": -1.48, "RPBE": -1.63, "PBEsol": -1.52}, "initial-state_part_in_r²SCAN_eV": 0.87, "final-state_part_in_r²SCAN_eV": -2.35}], "in_r²SCAN": {"bader_charge_without_and_with_the_hole_e": [-0.65, -1.38], "species'_gain_of_bader_electrons_with_the_hole": 0.51, "correction_for_the_hole's_images_already_included_eV": -0.07}}, {"line": "Ni 2p3/2", "atom": "Ni5", "which_is": "surface Ni bonded to H and 4 Si, and to C and B of the species", "atoms_like_it_with_itself": 1, "bond_lengths_ang": {"H": [1.8], "Si": [2.26, 2.27, 2.37, 2.39], "species C": [2.22], "species B": [2.25]}, "height_over_the_clean_face's_outermost_heavy_atom_ang": 0.2, "binding_energy_eV": {"r²SCAN": 853.15, "RPBE": 853.11, "PBEsol": 853.12}, "shifts": [{"from": "the substrate's own line", "eV": {"r²SCAN": -0.59, "RPBE": -0.57, "PBEsol": -0.55}, "initial-state_part_in_r²SCAN_eV": -0.56, "final-state_part_in_r²SCAN_eV": -0.03}], "in_r²SCAN": {"bader_charge_without_and_with_the_hole_e": [-0.29, 0.07], "correction_for_the_hole's_images_already_included_eV": 0.0}}, {"line": "Si 2p3/2", "atom": "Si6", "which_is": "surface Si bonded to 4 Ni and Si, and to C and B of the species", "atoms_like_it_with_itself": 1, "bond_lengths_ang": {"Ni": [2.27, 2.31, 2.37, 2.37], "Si": [2.45], "species C": [2.16], "species B": [2.17]}, "height_over_the_clean_face's_outermost_heavy_atom_ang": 0.0, "binding_energy_eV": {"r²SCAN": 100.07, "RPBE": 100.11, "PBEsol": 100.21}, "shifts": [{"from": "the substrate's own line", "eV": {"r²SCAN": 0.5, "RPBE": 0.43, "PBEsol": 0.44}, "initial-state_part_in_r²SCAN_eV": 0.44, "final-state_part_in_r²SCAN_eV": 0.06}], "in_r²SCAN": {"bader_charge_without_and_with_the_hole_e": [0.66, -0.18], "correction_for_the_hole's_images_already_included_eV": 0.0}}], "agreement_of_the_functionals": {"shifts_whose_sign_they_agree_on": 6, "shifts_whose_sign_they_disagree_on": 0, "their_mean_span": "0.13 eV, or 12% of the shifts' mean size"}, "clean_face's_top_atoms'_binding_energies_in_r²SCAN_eV": ["Si bonded to 4 Ni and Si, 0.0 Å deep: 98.99", "Ni bonded to 4 Si, 0.0 Å deep: 852.90", "Si bonded to 5 Ni, 0.0 Å deep: 99.49", "Ni bonded to 5 Si, 0.1 Å deep: 852.82", "Ni bonded to 6 Si, 1.4 Å deep: 853.49", "Si bonded to 6 Ni and Si, 1.7 Å deep: 99.35", "Ni bonded to 6 Si, 2.0 Å deep: 853.55"], "structure": {"about": "In Å, with z along the outward normal. The atoms with lines are numbered, and the rest of the species and the slab's nearest atoms follow.", "cell_ang": [[10.179, 0.0, 0.0], [0.0, 11.095, 0.0], [0.0, 0.0, 21.0]], "atoms": ["B1 0.00 0.00 0.00", "C2 0.70 -1.61 0.10", "C3 -1.56 -0.06 0.43", "C4 0.94 0.97 0.85", "Ni5 -1.37 0.58 -1.69", "Si6 0.27 -0.97 -1.93", "H -1.73 0.62 1.27", "H -1.85 -1.08 0.70", "H -2.41 0.24 -0.27", "H 0.87 0.65 1.90", "H 2.00 0.94 0.59", "H 0.62 2.01 0.81", "H 0.50 -1.59 1.17", "H 1.78 -1.68 -0.03", "H 0.22 -2.54 -0.23", "Si -0.47 1.47 -3.56", "Ni -1.28 -2.03 -3.28", "Ni 1.25 -2.61 -3.33", "Si -2.80 -0.34 -3.33", "Ni 1.14 1.24 -2.00", "Si -2.14 2.83 -1.95", "Si 2.19 -0.39 -3.33", "Ni -3.88 1.25 -2.04", "Si 2.86 -3.68 -1.93", "Ni 3.70 0.49 -1.94", "Si 5.40 -0.93 -1.95", "Si -2.23 -3.65 -1.84", "Ni 1.15 -5.07 -1.95", "Si 0.33 -1.49 -5.13", "Si 2.97 2.72 -1.96", "Si 0.47 -7.29 -1.94", "Ni -1.34 0.04 -5.16"]}, "run_times": ["the ground state of a slab in VASP, in PBEsol and then RPBE and then r²SCAN (93 atoms): 1,452 s on 16 vCPUs (AMD EPYC).", "a core hole of a slab in VASP, in PBEsol and then RPBE and then r²SCAN, 6 runs (93 atoms): 1,078 to 1,741 s each on 16 vCPUs (AMD EPYC, Intel Xeon)."]}